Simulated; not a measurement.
{"formula": "Y2MgAu4Al3", "space_group": "P-4m2", "property": "Bader charges", "method": {"name": "r²SCAN, with Bader's analysis of the density", "program": "our DFT code", "known_error": "In our tests on over 100 crystals, our DFT code's and VASP's mean charges of an element differed by 0.01 e in the median, and by about 0.3 e at most, in perchlorates, where our DFT code's match a calculation with all the electrons."}, "notes": ["Sites are numbered by element in the order of the structure's list, and are given only where an element's atoms differ by 0.05 e or more.", "A Bader charge is not an oxidation state: in a salt it's usually smaller, and in an alloy it also counts how the atoms share the space.", "Our own script averages the atoms' charges, and gives any maximum of the density on a bond between two like atoms of a non-metal or metalloid to those atoms.", "Electrons between the atoms, as in an electride, count as an atom's unless the density has a maximum there.", "The values leave out spin–orbit coupling."], "structure": {"cell": {"a": 4.355, "c": 10.536}, "sites": [["Y", "2g", 0, 0.5, 0.2568], ["Mg", "1a", 0, 0, 0], ["Au", "1c", 0.5, 0.5, 0.5], ["Au", "1d", 0, 0, 0.5], ["Au", "2g", 0, 0.5, 0.8607], ["Al", "1b", 0.5, 0.5, 0], ["Al", "2g", 0, 0.5, 0.6289]], "relaxed_in": "r²SCAN", "starting_structure": "a calculated one from the Alexandria database"}, "values": {"mean_charges_e": {"Y": 1.78, "Mg": 1.55, "Au": -2.48, "Al": 1.6}, "charges_of_unlike_sites_e": {"Au1": -1.94, "Au2": -1.92, "Au3": -3.02, "Al1": 1.39, "Al2": 1.7}, "mean_basin_volumes_Å3": {"Y": 16.9, "Mg": 5.9, "Au": 33.2, "Al": 9.1}}, "ground_state": {"method": "r²SCAN", "program": "our DFT code", "energy_above_hull_meV_per_atom": 44, "magnetic_order": "none"}, "run_times": {"this_property": ["Our DFT code, r²SCAN single point with Bader charges (10 atoms, 432 k-points): 37 s on 4 vCPUs (AMD EPYC)."]}}